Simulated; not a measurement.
{"formula": "Sr3Ga4O9", "space_group": "P-1", "property": "point defect", "of": {"defect": "Li on Sr's site", "site": ["Sr", "2i", 0.0587, 0.0521, 0.1889]}, "method": {"name": "r²SCAN supercell at one k-point, searched from several starting structures in PBEsol, corrected for its size, and set against HSE06's band edges, with the energies of the states that are stable or nearly so from a larger supercell of 256 atoms", "program": "VASP 6.6.1, with our DFT code for the band edges and the permittivity, and pydefect 0.10.1 for the correction", "known_error": "Twenty-four acceptors' levels were 0.26 eV from measured ones on average, and mostly too deep, and localised holes were up to 0.8 eV too deep; formation energies were 0.5 eV off for Schottky and Frenkel pairs, nearly all in halides, and a like calculation of neutral oxygen vacancies was 0.8 eV off; those tests had no larger supercell, with which 21 acceptors' error fell from 0.22 to 0.16 eV."}, "notes": ["The remaining notes are on the crystal's structure and ground state.", "The gap in r²SCAN is typically 20 to 30% too narrow, by our tests."], "caution": "Some of these results are doubtful; see the notes after them.", "structure": {"cell": {"a": 6.752, "b": 8.037, "c": 9.721, "alpha": 85.1, "beta": 72.56, "gamma": 74.36}, "sites": [["Sr", "2i", 0.0587, 0.0521, 0.1889], ["Sr", "2i", 0.1855, 0.5684, 0.177], ["Sr", "2i", 0.3132, 0.2148, 0.4605], ["Ga", "2i", 0.2511, 0.7496, 0.4434], ["Ga", "2i", 0.3355, 0.5515, 0.7336], ["Ga", "2i", 0.3906, 0.1709, 0.8006], ["Ga", "2i", 0.4388, 0.8055, 0.919], ["O", "2i", 0.0195, 0.8168, 0.3761], ["O", "2i", 0.206, 0.3734, 0.7632], ["O", "2i", 0.2171, 0.7409, 0.6383], ["O", "2i", 0.2425, 0.0155, 0.8984], ["O", "2i", 0.292, 0.2423, 0.2027], ["O", "2i", 0.3016, 0.6359, 0.9123], ["O", "2i", 0.377, 0.5223, 0.371], ["O", "2i", 0.4104, 0.801, 0.1143], ["O", "2i", 0.4368, 0.8973, 0.3849]], "relaxed_in": "r²SCAN", "starting_structure": "a calculated one from the Materials Project"}, "values": {"host_band_gap_eV": 4.64, "stable_charges": [1, 0, -1], "transition_levels": [{"charges": "+1/0", "above_valence_band_eV": null, "below_conduction_band_eV": null}, {"charges": "0/-1", "above_valence_band_eV": 1.74, "below_conduction_band_eV": 2.9, "kind": "hole localised at the defect"}], "formation_energy_with_fermi_level_at_valence_band_top_eV": {"+1": 2.42, "0": 2.45, "-1": 4.19}, "formation_energy_with_fermi_level_in_mid_gap_eV": 1.87, "growth_for_these_energies": {"favours_the_defect": "most", "chemical_potentials_from_elements_at_0_K_eV": {"Li": -2.87, "Sr": -5.22}, "in_equilibrium_with": ["O₂ gas at 1000 K and 1 bar", "solid SrGa₂O₄ from the Materials Project", "solid LiGaO₂ from the Materials Project"]}, "unpaired_electrons": {"+1": 0, "0": 1, "-1": 0}, "capture_of_a_carrier": {"charge_before": 0, "captures": "electron", "zero_phonon_line_eV": 2.9, "relaxation_energy_eV": 1.13, "mean_phonon_energy_meV": 49, "huang_rhys_factor": 23.1, "classical_barrier_to_nonradiative_capture_eV": 0.69, "emission_peak_if_radiative_eV": 1.77, "emission_width_at_300_K_eV": 0.64}}, "ground_state": {"method": "r²SCAN", "program": "our DFT code", "energy_above_hull_meV_per_atom": 0, "magnetic_order": "none"}, "notes_on_the_results": {"notes": ["Charges from +1 to −1 were calculated, in a supercell of 96 atoms whose images lie 11.8 Å apart. There, at one mean-value k-point, away from Γ, VASP relaxed 82 defect structures with PBEsol, and then, with r²SCAN, the best at each charge that the defect held. A relaxation stops, often at its first step in the second functional, once it is predicted to gain under 4 meV more in the first or 8 meV in the second, and that gain is counted. One that runs out of steps may have up to 50 meV left. The size correction (after Kumagai and Oba) uses a static permittivity of 8.3 to 10.1 by axis. Each of three sites of Sr had its own search through the charges. The numbers here are for the site Sr1, on which the defect costs least in r²SCAN, to within 0.05 eV, at a charge of 0.", "Aligned by the mean electrostatic potential, HSE06's valence-band top lies 0.77 eV below r²SCAN's, and its conduction-band bottom 0.33 eV above r²SCAN's, whose gap is 3.53 eV with the supercell's settings. Unless it is said below, a deep level stays put while those edges move, so its depth changes by that edge's shift.", "With r²SCAN, VASP also relaxed the states that are stable or nearly so in a larger supercell, of 256 atoms whose images lie 15.7 Å apart, and corrected them likewise. That changed their energies by +0.14 eV at +1, −0.01 eV at 0 with the hole trapped and 0.00 eV at −1. The results include those changes, while the structures, the relaxation that follows a capture and any other state's energy are the first cell's. Counting from the valence-band top, the first cell alone gave (+1/0) unsettled at 0.18 eV; (0/−1) at 1.73 eV.", "The level (+1/0) isn't settled, since if the localised hole comes out too deep, it comes out too near the valence band. The crossing (+1/−1) doesn't depend on that, and lies 0.88 eV above the valence-band top. At the level (0/−1) the hole is localised on a single O (one with 1 Ga, 1 Li and 2 Sr neighbours). Its energy is taken from the orbital that it empties, in the distorted cell with that orbital filled, since r²SCAN would spread it out, and moves with the valence-band top from r²SCAN to HSE06.", "At a charge of −1, it has 3 O at 2.00 to 2.39 Å, where Sr had 6 O at 2.45 to 2.73 Å (of which 3 O are now 2.85 to 3.56 Å away), and lies 0.7 Å off the site. At a charge of +1, it has 4 O at 2.01 to 2.30 Å, where Sr had 6 O at 2.45 to 2.73 Å (of which 2 O are now 2.86 to 3.96 Å away), and lies 0.8 Å off the site, and one O atom has moved 1.6 Å towards the defect's site, and two O have formed a bond of 1.49 Å. At a charge of 0 the defect has the localised hole. 81% of its orbital is on one O, with 9% on another O nearby. The first O's bond to Ga, of 1.80 Å, lengthens by 0.04 Å, its bond to Li, of 2.39 Å, lengthens by 1.10 Å, and its 2 bonds to Sr, of 2.47 to 2.52 Å, lengthen by between 0.05 and 0.12 Å. The O moves 0.40 Å relative to those neighbours.", "At a charge of 0 the defect can capture an electron from the conduction-band bottom, which frees 2.90 eV. The atoms then move, by 4.8 amu^½ Å in mass-weighted distance, and give 1.13 eV to phonons, so the emission peaks at 1.77 eV. Of that relaxation, 0.36 eV is the correction for the cell's size, mostly for the ions' polarisation beyond it. The motion and its forces are only those within the cell. By the forces that set off that motion, the phonons' mean energy is 49 meV, and so the Huang–Rhys factor is 23. That makes the band 0.55 eV wide at half its height in the cold, and 0.64 eV at 300 K. The two states' parabolas cross 0.69 eV up, which is the classical barrier to capture without light. Any error in HSE06's gap passes into these energies. Stiff modes rule the phonons' mean energy, so the Huang–Rhys factor is a lower bound. In our tests in GaN, this method's emission peaks were 0.15 to 0.9 eV too low.", "At a charge of +1 at least one starting structure didn't settle, or rearranged the whole cell, and is left out.", "The levels on the other sites are only for information, and are from r²SCAN's energies in the first supercell, counted from HSE06's valence-band top. On Sr3 it costs 0.36 eV less in mid-gap, and has (+1/−1) at 1.34 eV. On Sr2 it costs 0.04 eV less in mid-gap, and has (+1/−1) at 1.41 eV.", "By this method a hole also traps itself in the perfect crystal, by 1.07 eV, so no more than the rest of its depth binds it to the defect.", "These numbers aren't settled, and are only for information. Counted from the valence-band top, the runs put the level (+1/0) at 0.02 eV.", "O₂ is taken as no richer than at 1000 K and 1 bar, and all else is at 0 K. With the Fermi level less than 0.45 eV below the conduction-band bottom its energy is below zero, so it would form until it had pushed the Fermi level back.", "This Li has no valence electron left to give once the defect's charge is −1, so at +1 the further holes are on the host's atoms. Only the nearest neighbours are listed, so longer bonds may be left out. An element's sites are numbered in the order in which the structure lists them. HSE06 often makes so wide a gap too narrow, by a few tenths of an eV or, in the widest, by over 2 eV, so levels may lie further from one edge or both than is given, and one just inside the true gap may be missed. The edges' error also passes into the formation energies of charged states, and of those with a shallow or localised carrier."]}, "run_times": {"this_property": ["Our DFT code, r²SCAN single point (32 atoms, 24 k-points): 13 s on 4 vCPUs (Intel Xeon 6975P-C).", "Our DFT code, HSE06 single point with band energies (32 atoms, 12 k-points, bands at 7 k-points): 5.2 min on 16 vCPUs (AMD EPYC).", "Our DFT code, r²SCAN single point with band energies (32 atoms, 60 k-points, bands at 4 k-points): 36 s on 4 vCPUs (AMD EPYC 9R45).", "Our DFT code, r²SCAN DFPT Γ-point phonons, permittivity and Born charges with their ground state (32 atoms, 24 k-points, further k-points of its own for the field's response): 2.4 min on 16 vCPUs (AMD EPYC).", "pydefect, finite-size charge corrections, 91 runs: 2 to 4 s each on 4 vCPUs, summing to 3.7 min.", "Its runs, timed or not, include those on the perfect crystal, and any on an element, but not those behind its hull of competing phases."]}}